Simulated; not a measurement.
{"formula": "La3SnC", "space_group": "Pm-3m", "property": "optical response and colour of a metal", "method": {"name": "r²SCAN", "program": "dft", "known_error": "In our tests on 21 metals, its reflectance near 633 nm missed the measured one by 4 percentage points in the median, but by 19 to 28 in copper, TiN and AuAl₂, and in an earlier test by 38 in VN."}, "notes": ["The spectrum is that of independent particles, without local fields or spin–orbit coupling. The free electrons' damping isn't calculated, but taken as 0.1 eV. The transitions between bands are smeared by 0.1 eV, and their lifetimes, which would smooth peaks and dips, are left out.", "A reflectance is a flat surface's at normal incidence, and the colour is that of its mirror reflection in daylight. They and ε are means over polarisations. The film is free-standing and has that mean ε, and the sunlight is AM1.5G. The sphere is far smaller than the wavelength, and a value for a range is a mean over photon energy.", "r²SCAN misplaces the f levels of La, so the transitions from or to them are unreliable.", "The lowest plasmon is taken as the first energy at which ε₁ rises through zero with an ε₂ under 2, or under 5 if that zero is sharp. The strongest peak of energy loss can lie far higher."], "structure": {"cell": {"a": 5.223}, "sites": [["La", "3c", 0, 0.5, 0.5], ["Sn", "1a", 0, 0, 0], ["C", "1b", 0.5, 0.5, 0.5]], "relaxed_in": "r²SCAN", "starting_structure": "a calculated one from the Materials Project"}, "values": {"unscreened_plasma_energy_of_free_electrons_eV": 2.99, "lowest_plasmon_eV": 7.09, "interband_onset_eV": null, "reflectance_percent": {"450 nm": 45, "550 nm": 42, "633 nm": 41, "650 nm": 41}, "permittivity_at_633_nm": {"ε1": 6.5, "ε2": 13}, "interband_ε2": {"0.5 eV": 6.1, "0.75 eV": 19, "1 eV": 33, "1.25 eV": 15, "1.5 eV": 12, "2 eV": 13, "3 eV": 13, "5 eV": 9.6}, "colour_CIELAB": {"L*": 71, "a*": -2, "b*": -3, "C*": 4}, "sunlight_absorbed_by_an_opaque_piece_percent": 54, "daylight_through_a_10_nm_film_percent": 31, "absorption_of_a_small_sphere_in_water_um2_per_um3": {"400 to 700 nm": 14, "700 to 1350 nm": 7.3}, "mean_interband_ε2_from_800_to_2500_nm": 18}, "ground_state": {"method": "r²SCAN", "program": "dft", "energy_above_hull_meV_per_atom": 0, "magnetic_order": "none"}, "notes_on_the_results": {"notes": ["The mean ε₁ first rises through zero at 0.53 eV, but with an ε₂ of 12 that is too damped to count as a plasmon. The lowest zero that is sharp, or has little loss, is the plasmon at 7.09 eV.", "Up to 8 eV, the mean ε₂ of the transitions between bands has local peaks of 35 at 1.0 eV and 17 at 2.5 eV. It is already over 1 at 0.3 eV, the lowest energy that is looked at, so no onset is given. A clear window, in which it stays under 1 just above the plasmon, is looked for only where the plasmon lies under 5 eV.", "The absorption of a small sphere of it in water has no strong, clear peak between 0.5 and 5 eV, but rises to 56 μm² per μm³ by 5 eV. The sphere's plasmon needs ε₁ near −3.5 and a small ε₂."]}, "run_times": {"this_property": ["r²SCAN single point with independent-particle optics (5 atoms, 500 k-points, 76 empty bands): 3.2 min on 4 vCPUs (AMD EPYC)."]}}